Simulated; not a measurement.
{"formula": "LiSrCoF6", "space_group": "P2_1/c", "property": "relaxed structure and formation energy", "method": {"name": "r²SCAN+U (U = 2.3 eV on Co)", "program": "dft", "known_error": "On oxides and halides with a U in our tests, it missed measured formation enthalpies by 0.03 eV per atom and volumes by 1% on average. Its competing phases and elements may have used any of our builds. Put on one zero, their energies agreed within 0.13 meV per atom in nine of ten, but about one magnetic run in fifty ended in another state."}, "notes": ["The hull is built from a list of measured and predicted phases of these elements, in the same method. Most of those were relaxed by a learned potential and then loosely by DFT, which in a few left the potential's cell as it was.", "The energies of the metals with a U, and of O₂, F₂ and Cl₂, each have a shift that is fitted to measured formation enthalpies.", "In our tests on fluorides of Cr and Co, the method favoured the metal's higher valence by about 0.2 eV per metal atom, which bears on the energy above the hull.", "A label such as F1 counts that element's sites, in the structure's order.", "The formation energy is relative to bcc Li, fcc Sr (ferromagnetic in r²SCAN, unlike the real metal; the moments lower that metal by about 8 meV per Sr atom), Co's fitted energy and F₂'s fitted energy.", "Its gap is called direct or indirect in the zone of the magnetic cell, which is twice as large as the crystal's primitive cell and folds its bands.", "In our tests on five chlorides and bromides, the gap in r²SCAN with a U was up to 1.5 eV too narrow. We have tested no fluoride, whose gap may be several eV too narrow.", "r²SCAN+U can choose the wrong magnetic order, or give one to a crystal that really has none."], "caution": "Some of these results are doubtful; see the notes after them.", "structure": {"cell": {"a": 5.317, "b": 8.605, "c": 10.236, "beta": 93.13}, "sites": [["Li", "4e", 0.2085, 0.0793, 0.2525], ["Sr", "4e", 0.2514, 0.7, 0.501], ["Co", "4e", 0.2934, 0.0825, 0.7415], ["F", "4e", 0.0228, 0.0443, 0.863], ["F", "4e", 0.1127, 0.2334, 0.6364], ["F", "4e", 0.1376, 0.5833, 0.1529], ["F", "4e", 0.3842, 0.2439, 0.3476], ["F", "4e", 0.4081, 0.5965, 0.8547], ["F", "4e", 0.5137, 0.5358, 0.3646]], "relaxed_in": "r²SCAN+U (U = 2.3 eV on Co)", "before_relaxation": {"source": "a measured one from the Crystallography Open Database", "space_group": "P2_1/c", "cell": {"a": 5.275, "b": 8.759, "c": 10.213, "beta": 92.15}, "sites": [["Li", "4e", 0.2127, 0.0742, 0.2589], ["Sr", "4e", 0.2523, 0.707, 0.5032], ["Co", "4e", 0.2845, 0.0842, 0.7406], ["F", "4e", 0.0095, 0.0473, 0.8585], ["F", "4e", 0.1054, 0.2311, 0.6375], ["F", "4e", 0.1245, 0.5801, 0.1454], ["F", "4e", 0.3828, 0.245, 0.351], ["F", "4e", 0.4179, 0.5955, 0.8584], ["F", "4e", 0.4952, 0.5363, 0.3613]]}}, "values": {"formation_energy_eV_per_atom": -3.097, "energy_above_hull_meV_per_atom": 0, "band_gap_eV": 2.7, "gap_is_direct": true, "least_direct_gap_eV": 2.7, "density_g_per_cm3": 3.8, "volume_Å3_per_atom": 12.99, "magnetic_order": "antiferromagnetic", "kind_of_order_is_decided_in_this_method": false, "net_moment_μB_per_formula_unit": 0.0, "dimensions_of_bonding": 3, "is_polar": false, "nearest_neighbours_Å": {"Co–F": 1.86, "Li–F": 1.93, "Sr–F": 2.4}, "neighbours": {"Li": "6 F at 1.93 to 2.13 Å [LiF₆ octahedron, uneven bonds, angles 76 to 102°]", "Sr": "8 F at 2.40 to 2.78 Å", "Co": "6 F at 1.86 to 1.98 Å [CoF₆ octahedron, angles 82 to 99°]", "F1": "1 Li at 1.97 Å, 1 Co at 1.98 Å and 2 Sr at 2.47 and 2.78 Å", "F2, F3, F4 and F5": "1 Co at 1.86 to 1.92 Å, 1 Li at 1.93 to 2.13 Å and 1 Sr at 2.40 to 2.52 Å", "F6": "1 Co at 1.96 Å, 1 Li at 1.99 Å and 2 Sr at 2.47 and 2.72 Å"}, "shortest_distances_of_other_pairs_Å": {"Li–Co": 2.95, "Li–Sr": 3.54, "Sr–Co": 3.62}, "lowest_mixture_of_other_formulas": [{"formula": "LiCoF4", "space_group": "P2_1/c", "share_of_atoms": 0.667, "formation_energy_eV_per_atom": -2.517, "structure_is_from": "OQMD"}, {"formula": "SrF2", "space_group": "Fm-3m", "share_of_atoms": 0.333, "formation_energy_eV_per_atom": -4.254, "structure_is_from": "the Materials Project"}], "energy_above_that_mixture_meV_per_atom": -1}, "measured": ["Measured at an unlisted temperature: a = 5.275 Å, b = 8.759 Å, c = 10.213 Å and β = 92.15° (Zeitschrift für Naturforschung B 37, 988, 1982; COD 7222801). The relaxed volume is 0.8% smaller. In the measured cell, the relaxed fractional coordinates put every atom within 0.11 Å of its measured place.", "Measured: volume 13.10 Å³/atom (diffraction)."], "notes_on_the_results": {"notes": ["DFT reaches this structure both by itself and after a learned potential has taken the relaxation's first steps. No distortion of lower symmetry was looked for, except any that an order of spins or orbitals brings, so the crystal may be unstable against one.", "The lowest orders that were compared lie within 1 meV per magnetic atom of each other, so in this method the crystal would order only below about 10 K, if at all, unless other pairs of spins couple more strongly.", "Through its 6 F, Li shares edges with 2 Sr and 3 Co, and corners with 4 Sr. Through its 8 F, Sr shares edges with 2 Li, 2 Sr and 2 Co, and corners with 4 Li and 4 Co. Through its 6 F, Co shares edges with 3 Li and 2 Sr, and corners with 4 Sr.", "Another structure of this formula, one built by analogy with a form of LiSrNiF₆, in space group C2/c, lies 5 meV per atom above the crystal, which counts as a tie, and its volume is about 2% larger.", "The relaxed crystal is itself among the listed phases, one from the Materials Project, and the Materials Project or the COD lists a sample in its space group.", "The magnetic order is undecided, since the lowest states are too close to rank with confidence.", "Occupations of the d shells' natural orbitals, out of 1 for each spin, with U = 2.3 eV on Co: Co, majority 1.00 × 3, 0.99 × 2 and minority 1.00, 0.30, 0.21, 0.11 × 2.", "The electrons with a U may settle in several states, and this is the lowest that a search found in this cell."]}, "run_times": {"relaxation_and_ground_state": ["The learned potential PET-OMat, first guess at the structure, which DFT may not use (36 atoms): 13 s on 4 vCPUs (AMD EPYC).", "r²SCAN+U single point, 43 runs (spin-polarised): from 16 s (36 atoms, 24 k-points) to 4.4 min (36 atoms, 90 k-points) on 16 vCPUs, summing to 35 min.", "r²SCAN+U single point, 4 runs (36 atoms, light settings): from 19 s (24 k-points) to 39 s (12 k-points, spin-polarised) on 4 vCPUs (AMD EPYC), summing to 1.8 min.", "r²SCAN+U search for the lowest filling of the orbitals, 4 runs (36 atoms, spin-polarised, light settings): from 4.4 min (6 k-points) to 21 min (4 k-points) on 4 vCPUs (AMD EPYC), summing to 65 min.", "r²SCAN+U search for the lowest filling of the orbitals (72 atoms, 4 k-points, spin-polarised, light settings): 4.3 min on 16 vCPUs (AMD EPYC).", "r²SCAN+U relaxation, 13 runs: from 23 s (36 atoms, 24 k-points, 6 steps) to 3.0 min (36 atoms, 20 k-points, spin-polarised, 19 steps) on 16 vCPUs (AMD EPYC), summing to 11 min.", "r²SCAN+U single point with band energies, 3 runs (72 atoms, 48 k-points, spin-polarised): from 88 s (bands at 20 k-points) to 3.2 min (bands at 56 k-points) on 16 vCPUs (AMD EPYC), summing to 6.2 min.", "Together these used 19 vCPU-hours."]}}